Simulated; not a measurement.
{"formula": "C20H24N6NiO4", "space_group": "P-1", "property": "electric field gradients and quadrupole couplings", "method": {"name": "r²SCAN+rVV10", "program": "our DFT code", "known_error": "In our tests on 74 crystals, 83 quadrupole couplings of various elements lay typically 10% from the measured ones, and within 25% four times in five, though small ones can be far off."}, "notes": ["The gradients are for atoms at rest. Vzz is the tensor's principal value of largest size. A coupling is the size of eQVzz/h, for the isotope's tabulated quadrupole moment Q (Stone, IAEA, INDC(NDS)-0833, 2021). A site's number counts its element's sites in the structure's order.", "The gradient at Ni is less sure than the known error says. In our repeats of gradients over 0.3 × 10²¹ V/m² that passed our other checks, our DFT code's and VASP's sizes differed by over a quarter at 17 of 48 sites of Ni and 12 of 44 of Ir, against 4% of all others.", "Our tests had no ²H, and no ¹⁴N in a molecule. Where water or a CH₃, NH₃ or NH₄ group turns, a measured coupling is an average, and can be far smaller."], "caution": "Some of these results are doubtful; see the notes after them.", "structure": {"cell": {"a": 8.015, "b": 8.301, "c": 7.976, "alpha": 112.61, "beta": 92.4, "gamma": 92.28}, "sites": [["N", "2i", 0.0189, 0.7864, 0.0287], ["N", "2i", 0.128, 0.8969, 0.8042], ["N", "2i", 0.2728, 0.6473, 0.6485], ["H", "2i", 0.0676, 0.3233, 0.5612], ["H", "2i", 0.1194, 0.5426, 0.9013], ["H", "2i", 0.1416, 0.0901, 0.7384], ["H", "2i", 0.1667, 0.1384, 0.4195], ["H", "2i", 0.1681, 0.3309, 0.3725], ["H", "2i", 0.2478, 0.478, 0.1071], ["H", "2i", 0.3164, 0.711, 0.5714], ["H", "2i", 0.3101, 0.188, 0.0468], ["H", "2i", 0.3176, 0.7976, 0.2558], ["H", "2i", 0.4132, 0.0929, 0.5615], ["H", "2i", 0.4363, 0.1511, 0.2154], ["H", "2i", 0.5245, 0.1558, 0.0191], ["Ni", "1a", 0, 0, 0], ["C", "2i", 0.1068, 0.6745, 0.9083], ["C", "2i", 0.1766, 0.281, 0.4807], ["C", "2i", 0.1749, 0.7413, 0.7811], ["C", "2i", 0.3367, 0.3467, 0.5949], ["C", "2i", 0.3634, 0.5277, 0.1903], ["C", "2i", 0.3807, 0.5255, 0.678], ["C", "2i", 0.4035, 0.7065, 0.2729], ["C", "2i", 0.4328, 0.2159, 0.1191], ["C", "2i", 0.4472, 0.2318, 0.622], ["C", "2i", 0.4717, 0.4089, 0.212], ["O", "2i", 0.0538, 0.2527, 0.849], ["O", "2i", 0.1887, 0.9684, 0.6882]], "relaxed_in": "r²SCAN+rVV10", "starting_structure": "a measured one from the Crystallography Open Database"}, "values": {"sites": {"N1": {"Vzz_1e21_V_per_m2": -6.4, "asymmetry": 0.45, "Vzz_axis": "at 78° to its shortest bond (to O)", "isotope": "14N", "quadrupole_coupling_size_MHz": 3.17, "highest_NQR_line_MHz": 2.73}, "N2": {"Vzz_1e21_V_per_m2": 9.56, "asymmetry": 0.31, "Vzz_axis": "towards a neighbouring O", "isotope": "14N", "quadrupole_coupling_size_MHz": 4.73, "highest_NQR_line_MHz": 3.91}, "N3": {"Vzz_1e21_V_per_m2": -9.41, "asymmetry": 0.24, "Vzz_axis": "at 77° to the line to its nearest atom, an H", "isotope": "14N", "quadrupole_coupling_size_MHz": 4.65, "highest_NQR_line_MHz": 3.76}, "H1": {"Vzz_1e21_V_per_m2": 2.76, "asymmetry": 0.04, "isotope": "2H", "quadrupole_coupling_size_MHz": 0.191, "highest_NQR_line_MHz": 0.145}, "H2": {"Vzz_1e21_V_per_m2": 2.7, "asymmetry": 0.11, "isotope": "2H", "quadrupole_coupling_size_MHz": 0.187, "highest_NQR_line_MHz": 0.145}, "H3": {"Vzz_1e21_V_per_m2": 1.92, "asymmetry": 0.37, "isotope": "2H", "quadrupole_coupling_size_MHz": 0.133, "highest_NQR_line_MHz": 0.112}, "H4": {"Vzz_1e21_V_per_m2": 2.8, "asymmetry": 0.04, "isotope": "2H", "quadrupole_coupling_size_MHz": 0.194, "highest_NQR_line_MHz": 0.147}, "H5": {"Vzz_1e21_V_per_m2": 2.8, "asymmetry": 0.03, "isotope": "2H", "quadrupole_coupling_size_MHz": 0.193, "highest_NQR_line_MHz": 0.146}, "H6": {"Vzz_1e21_V_per_m2": 2.87, "asymmetry": 0.07, "isotope": "2H", "quadrupole_coupling_size_MHz": 0.198, "highest_NQR_line_MHz": 0.153}, "H7": {"Vzz_1e21_V_per_m2": 3.45, "asymmetry": 0.18, "isotope": "2H", "quadrupole_coupling_size_MHz": 0.239, "highest_NQR_line_MHz": 0.19}, "H8": {"Vzz_1e21_V_per_m2": 2.83, "asymmetry": 0.04, "isotope": "2H", "quadrupole_coupling_size_MHz": 0.196, "highest_NQR_line_MHz": 0.149}, "H9": {"Vzz_1e21_V_per_m2": 2.87, "asymmetry": 0.06, "isotope": "2H", "quadrupole_coupling_size_MHz": 0.199, "highest_NQR_line_MHz": 0.152}, "H10": {"Vzz_1e21_V_per_m2": 2.88, "asymmetry": 0.08, "isotope": "2H", "quadrupole_coupling_size_MHz": 0.199, "highest_NQR_line_MHz": 0.153}, "H11": {"Vzz_1e21_V_per_m2": 2.77, "asymmetry": 0.03, "isotope": "2H", "quadrupole_coupling_size_MHz": 0.192, "highest_NQR_line_MHz": 0.145}, "H12": {"Vzz_1e21_V_per_m2": 2.79, "asymmetry": 0.03, "isotope": "2H", "quadrupole_coupling_size_MHz": 0.193, "highest_NQR_line_MHz": 0.146}, "Ni": {"Vzz_1e21_V_per_m2": -10.3, "asymmetry": 0.71, "isotope": "61Ni", "quadrupole_coupling_size_MHz": 40.5, "highest_NQR_line_MHz": 21.9}, "C1": {"Vzz_1e21_V_per_m2": -1.32, "asymmetry": 0.08}, "C2": {"Vzz_1e21_V_per_m2": 0.83, "asymmetry": 0.14}, "C3": {"Vzz_1e21_V_per_m2": -1.6, "asymmetry": 0.83}, "C4": {"Vzz_1e21_V_per_m2": 3.06, "asymmetry": 0.25}, "C5": {"Vzz_1e21_V_per_m2": 2.61, "asymmetry": 0.17}, "C6": {"Vzz_1e21_V_per_m2": -2.64, "asymmetry": 0.67}, "C7": {"Vzz_1e21_V_per_m2": 2.99, "asymmetry": 0.17}, "C8": {"Vzz_1e21_V_per_m2": 0.73, "asymmetry": 0.64}, "C9": {"Vzz_1e21_V_per_m2": 2.6, "asymmetry": 0.15}, "C10": {"Vzz_1e21_V_per_m2": 2.92, "asymmetry": 0.31}, "O1": {"Vzz_1e21_V_per_m2": 21.2, "asymmetry": 0.39, "isotope": "17O", "quadrupole_coupling_size_MHz": 13.1, "highest_NQR_line_MHz": 3.82}, "O2": {"Vzz_1e21_V_per_m2": 22.1, "asymmetry": 0.68, "isotope": "17O", "quadrupole_coupling_size_MHz": 13.7, "highest_NQR_line_MHz": 3.82}}}, "ground_state": {"method": "r²SCAN+rVV10", "program": "our DFT code", "energy_above_hull_meV_per_atom": 278, "magnetic_order": "none"}, "notes_on_the_results": {"notes": ["By Löwdin's projections, N1's p orbital along the axis of Vzz holds 1.43 electrons, and the two across it 1.12 each on average; N2's p orbital along the axis of Vzz holds 0.96 electrons, and the two across it 1.43 each on average; N3's p orbital along the axis of Vzz holds 1.66 electrons, and the two across it 1.22 each on average. These counts move charge from anions to cations, so they compare only between sites with like neighbours, and to about 0.03 electron. In our tests such counts followed large changes of a gradient, but not always those of about 10%.", "Where the asymmetry is near 1, Vzz's sign and axis say little.", "The remaining notes are on the crystal's structure and ground state.", "Its volume ends 7% smaller and its cell's c ends 7% shorter than in the measured structure from which it began. The calculation leaves out thermal and zero-point expansion.", "In our tests on crystals of molecules, so narrow a gap in r²SCAN+rVV10 was typically 40 to 50% narrower than HSE06's."]}, "run_times": {"this_property": ["Our DFT code, r²SCAN+rVV10 single point with electric field gradients (55 atoms, 96 k-points): 24 s on 16 vCPUs (AMD EPYC).", "Our DFT code, r²SCAN+rVV10 single point (55 atoms, 96 k-points): 37 s on 16 vCPUs (AMD EPYC).", "Together these used 16 vCPU-minutes."]}}